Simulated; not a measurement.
{"formula": "ScZrV2O6", "space_group": "P1", "property": "electric field gradients and quadrupole couplings", "method": {"name": "r²SCAN+U (U = 1 eV on V)", "program": "dft", "known_error": "In our tests on 74 crystals, none a known magnet or with a U, 83 quadrupole couplings lay typically 10% from the measured ones, but small ones can be far off, and in four salts with nearly degenerate d orbitals Fe's Mössbauer splittings were mostly 1.6 to 3 times too large."}, "notes": ["The gradients are for atoms at rest. Vzz is the tensor's principal value of largest size. A coupling is the size of eQVzz/h, for the isotope's tabulated quadrupole moment Q (Stone, IAEA, INDC(NDS)-0833, 2021). A site's number counts its element's sites in the structure's order.", "The gradients are those of the magnetic state, whose order, uneven filling of the orbitals or slight distortion can give a site a gradient or an asymmetry that the structure's symmetry forbids. Where it makes a site's atoms differ, the largest is given. An NQR line leaves out the hyperfine field of that order, which would split it.", "The remaining notes are on the crystal's structure and ground state.", "In our tests on oxides, the gap in r²SCAN with a U missed measured ones by 0.5 eV on average, and was about as often too wide as too narrow.", "r²SCAN+U can choose the wrong magnetic order, or give one to a crystal that really has none.", "With a U, an order of the d orbitals can distort a crystal far more than it really does."], "caution": "Some of these results are doubtful; see the notes after them.", "values": {"sites": {"Sc": {"Vzz_1e21_V_per_m2": 2.39, "asymmetry": 0.25, "isotope": "45Sc", "quadrupole_coupling_size_MHz": 12.7, "highest_NQR_line_MHz": 2.7}, "Zr": {"Vzz_1e21_V_per_m2": 4.24, "asymmetry": 0.24, "isotope": "91Zr", "quadrupole_coupling_size_MHz": 18.1, "highest_NQR_line_MHz": 5.36}, "V1": {"Vzz_1e21_V_per_m2": -7.53, "asymmetry": 0.11, "Vzz_axis": "towards a neighbouring O", "isotope": "51V", "quadrupole_coupling_size_MHz": 9.47, "highest_NQR_line_MHz": 2.03}, "V2": {"Vzz_1e21_V_per_m2": -1.16, "asymmetry": 0.39, "Vzz_axis": "towards a neighbouring O", "isotope": "51V", "quadrupole_coupling_size_MHz": 1.46, "highest_NQR_line_MHz": 0.307}, "O1": {"Vzz_1e21_V_per_m2": -2.56, "asymmetry": 0.93, "isotope": "17O", "quadrupole_coupling_size_MHz": 1.59, "highest_NQR_line_MHz": 0.425}, "O2": {"Vzz_1e21_V_per_m2": -2.85, "asymmetry": 0.72, "isotope": "17O", "quadrupole_coupling_size_MHz": 1.77, "highest_NQR_line_MHz": 0.49}, "O3": {"Vzz_1e21_V_per_m2": 2.7, "asymmetry": 0.72, "isotope": "17O", "quadrupole_coupling_size_MHz": 1.67, "highest_NQR_line_MHz": 0.463}, "O4": {"Vzz_1e21_V_per_m2": 2.83, "asymmetry": 0.16, "isotope": "17O", "quadrupole_coupling_size_MHz": 1.75, "highest_NQR_line_MHz": 0.522}, "O5": {"Vzz_1e21_V_per_m2": 2.82, "asymmetry": 0.61, "isotope": "17O", "quadrupole_coupling_size_MHz": 1.75, "highest_NQR_line_MHz": 0.494}, "O6": {"Vzz_1e21_V_per_m2": 3.14, "asymmetry": 0.31, "isotope": "17O", "quadrupole_coupling_size_MHz": 1.94, "highest_NQR_line_MHz": 0.572}}}, "structure": {"cell": {"a": 5.232, "b": 5.249, "c": 5.595, "alpha": 117.37, "beta": 90.07, "gamma": 119.6}, "sites": [["Sc", "1a", 0, 0, 0], ["Zr", "1a", 0.5035, 0.9995, 0.5025], ["V", "1a", 0.2998, 0.5914, 0.8908], ["V", "1a", 0.7981, 0.5865, 0.3855], ["O", "1a", 0.0971, 0.7743, 0.1735], ["O", "1a", 0.1957, 0.7675, 0.6839], ["O", "1a", 0.3942, 0.4868, 0.1753], ["O", "1a", 0.5782, 0.4821, 0.6854], ["O", "1a", 0.6903, 0.0815, 0.181], ["O", "1a", 0.9031, 0.0932, 0.6814]], "relaxed_in": "r²SCAN+U (U = 1 eV on V)", "starting_structure": "a calculated one from the Alexandria database"}, "ground_state": {"method": "r²SCAN+U", "program": "dft", "energy_above_hull_meV_per_atom": 38, "magnetic_order": "antiferromagnetic"}, "notes_on_the_results": {"notes": ["By Löwdin's projections, V1's d orbitals hold 3.30 electrons, and dxy + dx²−y² − (dxz + dyz)/2 − dz² is −0.65, with z along the axis of Vzz; V2's d orbitals hold 3.53 electrons, and dxy + dx²−y² − (dxz + dyz)/2 − dz² is −0.06, with z along the axis of Vzz. These counts move charge from anions to cations, so they compare only between sites with like neighbours, and to about 0.03 electron. A positive imbalance makes Vzz more positive, but uneven p orbitals, which aren't counted, often outweigh it.", "Where the asymmetry is near 1, Vzz's sign and axis say little.", "The remaining notes are on the crystal's structure and ground state.", "The crystal's relaxation began in space group R3 with 10 atoms in the primitive cell, and didn't keep that symmetry.", "Against the structure on which the magnetic orders were first compared, the lowest one's relaxation strains the crystal by up to 1.0%.", "The electrons with a U may settle in several states, and this is the lowest that a search found in this cell."]}, "run_times": {"this_property": ["r²SCAN+U single point with electric field gradients (20 atoms, 256 k-points, spin-polarised): 66 s on 16 vCPUs (AMD EPYC).", "r²SCAN+U single point (20 atoms, 256 k-points, spin-polarised): 77 s on 16 vCPUs (AMD EPYC).", "Together these used 38 vCPU-minutes."]}}